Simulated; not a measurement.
{"formula": "Hf5Ti", "space_group": "Imm2", "property": "magnetic ground state among collinear orders", "method": {"name": "r²SCAN", "program": "dft", "known_error": "On metals with no moment on V to Ni or in an f shell in our tests, it told rightly whether a magnet has a net moment or is an antiferromagnet in 4 of 7, gave moments to 7 of 18 that have no magnetic order, and made weak magnets' moments several times too large. Its competing phases and elements may have used any of our builds. Put on one zero, their energies agreed within 0.13 meV per atom in nine of ten, but about one magnetic run in fifty ended in another state."}, "notes": ["The moments are spins alone, and a site's is that within a sphere whose radius is about 0.4 of its atom's shortest bond.", "A label such as Hf1 counts that element's sites, in the structure's order.", "The values with spin–orbit coupling rest on a further run, with no atom moved and the spins started along c. All the others leave it out."], "caution": "Some of these results are doubtful; see the notes after them.", "structure": {"cell": {"a": 4.915, "b": 6.121, "c": 8.498}, "sites": [["Hf", "2a", 0, 0, 0], ["Hf", "2a", 0, 0, 0.3382], ["Hf", "2b", 0, 0.5, 0.0129], ["Hf", "4d", 0, 0.2508, 0.6717], ["Ti", "2b", 0, 0.5, 0.3409]], "relaxed_in": "r²SCAN", "starting_structure": "a calculated one from the Alexandria database"}, "values": {"magnetic_order": "ferromagnetic", "kind_of_order_is_decided_in_this_method": false, "net_moment_μB_per_formula_unit": 0.2, "magnetisation_T": 0.019, "site_moments_μB": {"Hf1": -0.05, "Hf2": 0.08, "Hf3": -0.06, "Hf4": -0.04, "Ti": 0.34}, "spin_polarisation_at_fermi_level_percent": -3, "with_spin_orbit": {"sizes_of_spin_moments_μB": {"Ti": 0.4}, "net_spin_moment_μB_per_formula_unit": 0.29}, "without_it_on_the_same_k_points": {"sizes_of_spin_moments_μB": {"Ti": 0.42}, "net_spin_moment_μB_per_formula_unit": 0.3}, "list_of_orders": [{"order": "parallel spins", "energy_meV_per_magnetic_atom": 0}, {"order": "no moments", "energy_meV_per_magnetic_atom": 1.7}]}, "ground_state": {"method": "r²SCAN", "program": "dft", "energy_above_hull_meV_per_atom": 33}, "notes_on_the_results": {"notes": ["By their coarse meshes of k-points, the list's energies can be several meV off.", "The polarisation is averaged over about 0.1 eV, and is negative since it favours the minority spin.", "Another structure of this formula, one from OQMD in space group P-62m, lies 8 meV per atom below the crystal.", "The magnetic order is undecided, since the lowest states are too close to rank with confidence. The values are for one of them. DFT often gives a metal weak moments that the real one lacks, so this one's may not be real.", "This is the lowest state found from six collinear starts. The list's distances and energies, per Ti, are from rougher runs with fewer k-points, on the structure relaxed from parallel spins. With the full k-points, and relaxed only where that promised a gain, the best other state lies 1.3 meV per Ti higher.", "Its states at the Fermi level have no value with spin–orbit coupling, since the ground state and the further runs with it and without it don't all have the same net moment, which may or may not be the coupling's doing."]}}